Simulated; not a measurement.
{"formula": "Ba3PbHf2O9", "space_group": "P-3m1", "property": "refractive index and optical absorption", "method": {"name": "r²SCAN by independent particles, moved to HSE06's gap, without excitons, local fields, phonons or spin–orbit coupling", "program": "dft", "known_error": "In our tests on 54 crystals with direct gaps over 1.2 eV, it missed the refractive index measured below the gap by 3% on average, while Abbe numbers were about a quarter too high, and absorption near the edge was often only half the measured."}, "notes": ["If p, d or f levels of Pb form a band edge, spin–orbit coupling mixes them, which can brighten a weak or forbidden transition, though not one that parity forbids.", "Coordinates of k are in the reciprocal axes of the conventional cell.", "The remaining notes are on the crystal's structure and ground state.", "The gap in r²SCAN is typically 20 to 30% too narrow, by our tests."], "values": {"refractive_index_at_long_wavelengths": 2.05, "electronic_permittivity": 4.18, "refractive_index_at_589_nm": 2.09, "birefringence_at_long_wavelengths": 0.001, "birefringence_at_589_nm": 0.002, "abbe_number": 33, "onset_of_direct_absorption_at_1_per_μm_eV": 4.75, "onset_above_band_gap_eV": 0.27, "onset_of_direct_absorption_at_10_per_μm_eV": 4.87, "direct_absorption_at_589_nm_per_μm": 0, "efficiency_of_an_ideal_solar_cell_0.5_μm_thick_by_direct_absorption_percent": 0.0}, "structure": {"cell": {"a": 5.953, "c": 7.295}, "sites": [["Ba", "1a", 0, 0, 0], ["Ba", "2d", "1/3", "2/3", 0.336], ["Pb", "1b", 0, 0, 0.5], ["Hf", "2d", "1/3", "2/3", 0.8379], ["O", "3e", 0.5, 0, 0], ["O", "6i", 0.1702, 0.8298, 0.6719]], "relaxed_in": "r²SCAN", "starting_structure": "a calculated one from the Alexandria database"}, "ground_state": {"method": "r²SCAN", "program": "dft", "energy_above_hull_meV_per_atom": 0, "magnetic_order": "none"}, "notes_on_the_results": {"notes": ["Every transition is moved up by 1.04 eV, which makes the least direct gap 4.70 eV, as in HSE06. The band gap in HSE06 is 4.48 eV, and without phonons nothing is absorbed between the two.", "The transition across r²SCAN's least direct gap, at a point near k = (0, 0, 0.1), is forbidden or nearly so: its Kane energy 2|p|²/m is under 0.01 eV. The first transition at that point whose mean Kane energy is 1 eV or more lies 0.08 eV higher.", "The polarisations' onsets lie close together: their spread, from where one reaches 1 per μm to where all do, is 0.02 eV.", "Up to 12 eV, the mean ε₂, smoothed by 0.1 eV, has peaks of 2.9 at 5.2 eV, 6.9 at 8.0 eV and 5.0 at 11.3 eV.", "The onsets share the error of HSE06's gap. In our tests on crystals other than halides to which it gave 4 to 6 eV, HSE06 missed 14 measured band gaps by 0.4 eV on average, nearly always too narrow, and 28 edges of absorption by as much, either way."]}, "run_times": {"this_property": ["HSE06 single point with band energies (15 atoms, 36 k-points, bands at 5 k-points): 18 s on 16 vCPUs (AMD EPYC).", "r²SCAN single point with independent-particle optics (15 atoms, 100 k-points, 148 bands, k·p interpolation between the k-points): 91 s on 4 vCPUs (Intel Xeon).", "r²SCAN single point with independent-particle optics (15 atoms, 100 k-points, 1 k-point for the optics, 52 empty bands): 11 s on 4 vCPUs (Intel Xeon).", "Together these used 12 vCPU-minutes."]}}